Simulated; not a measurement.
{"formula": "Sc2Si2O7", "space_group": "C2/m", "property": "dielectric response", "method": {"name": "r²SCAN perturbation theory, at 0 K", "program": "dft", "known_error": "In our tests against measurements, in r²SCAN, electronic permittivities under 5, in transition metals' compounds, were typically 10% off (4 crystals), and static ones under 20 were 4% off (85, mostly measured at room temperature)."}, "notes": ["The indices and the reflectance, at normal incidence, hold well below the gap and above the vibrations, and the polarisability is by Clausius and Mossotti's relation. A single permittivity is a mean over directions, and the single index and the reflectance follow from the mean electronic permittivity. The principal indices are listed lowest first, and the birefringence is their spread.", "Tensors have x along a and y in the plane of a and b, and a Born tensor is that of the atom at its site's listed position, with a row for each direction of the field. An element's sites are numbered in the structure's order.", "The listed frequencies are harmonic, at Γ and transverse, with each degenerate set given once. Stability away from Γ wasn't calculated.", "The remaining notes are on the crystal's structure and ground state.", "The gap in r²SCAN is typically 20 to 30% too narrow, by our tests."], "structure": {"cell": {"a": 6.514, "b": 8.499, "c": 4.688, "beta": 102.8}, "sites": [["Sc", "4g", 0, 0.3097, 0], ["Si", "4i", 0.224, 0, 0.408], ["O", "2c", 0, 0, 0.5], ["O", "4i", 0.3939, 0, 0.7205], ["O", "8j", 0.236, 0.1576, 0.2132]], "relaxed_in": "r²SCAN", "starting_structure": "a measured one from the Crystallography Open Database"}, "values": {"static_permittivity": 9.77, "electronic_permittivity": 3.33, "ionic_permittivity": 6.44, "refractive_index": 1.83, "principal_refractive_indices": [1.782, 1.836, 1.859], "birefringence": 0.077, "reflectance_below_the_gap": 0.085, "electronic_polarisability_Å3_per_formula_unit": 13.2, "static_permittivity_tensor": [[11.2, 0, -0.52], [0, 9.39, 0], [-0.52, 0, 8.68]], "electronic_permittivity_tensor": [[3.45, 0, 0.05], [0, 3.37, 0], [0.05, 0, 3.19]], "born_charges_e": [{"site": "Sc", "mean": 3.71, "tensor": [[4.02, 0, 0.15], [0, 3.91, 0], [0.2, 0, 3.19]]}, {"site": "Si", "mean": 3.64, "tensor": [[3.66, 0, -0.03], [0, 3.4, 0], [-0.14, 0, 3.86]]}, {"site": "O1", "mean": -1.99, "tensor": [[-3.23, 0, 0.57], [0, -1.23, 0], [0.52, 0, -1.5]]}, {"site": "O2", "mean": -2.17, "tensor": [[-1.68, 0, -0.59], [0, -2.2, 0], [-0.52, 0, -2.65]]}, {"site": "O3", "mean": -2.09, "tensor": [[-2.2, 0.21, 0.09], [0.29, -2.25, 0.75], [0.1, 0.71, -1.83]]}], "infrared_active_frequencies_cm-1": [139, 172, 251, 262, 323, 366, 373, 487, 493, 503, 582, 844, 880, 892, 1159], "permittivity_that_each_adds": [0.16, 0.14, 0.15, 1.15, 1.31, 1.23, 0.43, 0.08, 0.85, 0.01, 0.07, 0.08, 0.32, 0.37, 0.1], "other_optical_frequencies_cm-1": [188, 200, 250, 274, 343, 388, 390, 422, 440, 504, 539, 686, 928, 929, 944], "highest_polar_longitudinal_frequency_cm-1": 1226}, "measured": ["Measured: refractive index 1.803 (at 589 nm, greatest principal value).", "Measured: refractive index 1.809 (thortveitite, single crystal, at 589 nm, greatest principal value)."], "ground_state": {"method": "r²SCAN", "program": "dft", "energy_above_hull_meV_per_atom": 0, "magnetic_order": "none"}, "notes_on_the_results": {"notes": ["Of the 6.44 that the ions add to the mean permittivity, 1.31 comes from the vibration at 323 cm⁻¹ (kinetic energy 55% O and 38% Sc), 1.23 from that at 366 cm⁻¹ (48% Sc and 46% O) and 1.15 from that at 262 cm⁻¹ (61% Sc, 20% Si and 18% O). The lowest vibration that adds 0.1 or more is at 139 cm⁻¹ (92% O), and adds 0.16. The polar vibrations' mean frequency, weighted by what each adds and taken over inverse squares, is 323 cm⁻¹.", "The lowest optical vibration's kinetic energy is 92% O, and the highest one's 86% O and 14% Si.", "The structure's symmetry forbids piezoelectricity."]}, "run_times": {"this_property": ["r²SCAN DFPT Γ-point phonons, permittivity and Born charges with their ground state (11 atoms, 80 k-points): 2.6 min on 16 vCPUs (Intel Xeon)."]}}